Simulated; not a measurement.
{"fragment": "Si(CH3)(OC(CH3)(CHC(CH3)(O)))", "formula": "SiC6H10O2", "face": "Mo(110)", "about": "Part of a network of reactions for the thermal atomic layer deposition of Mo on itself. The slab was cut from the crystal at rev-vdW-DF2's lattice (a = 3.149 Å), and is 6.7 Å thick, with its lowest 50% of atoms held. In rev-vdW-DF2's tests of this slab with Cl, CO and an adatom, a finer k-mesh than the energies' moved an energy of adsorption by up to 0.03 eV (1.5%), a wider cell (where the site was the same) by 0.02 eV (0.8%), and more held layers by 0.02 eV (0.9%), where the percentages are of those energies' mean size. ", "method": "Plane-wave PAW DFT. rev-vdW-DF2 made the structures and vibrations, from starts that learned potentials proposed, and r²SCAN+rVV10, optB88-vdW and RPBE are single points on those structures. optB88-vdW is close kin to rev-vdW-DF2, so their agreement shows little, and RPBE has no dispersion, so it binds large fragments too weakly. A star marks what is adsorbed. Each fragment is alone in its cell on a clean face, where a film that grows is crowded and rough. Energies are electronic, with no zero-point energy unless they say so. The slab is Mo64, with its lowest 32 atoms held, in a cell of 1.12 nm² by 25 Å, with a dipole correction. Its k-mesh is 2×2 shifted for structures and 3×3 for energies, which are extrapolated from a Gaussian smearing of 0.2 eV. Each energy had a search for lower electronic states. rev-vdW-DF2's also tested for a magnet, and the other methods have spin only where it found one. Free molecules and solids were relaxed in rev-vdW-DF2 too, in cells and meshes of their own, and each method has one cutoff for them and the slab. Atoms count as bonded within 1.22 times the sum of their covalent radii plus 0.1 Å, and hollows of different stacking aren't told apart. Wavenumbers are with the slab held still, so by the reduced mass the stretch of a bond to one of its atoms is too low, by up to about half where that atom is much the lighter.", "search": "The learned potential PET-MAD relaxed 112 starts, which were made by docking it at random sites. It then tried 96 changes to the lowest. Another learned potential relaxed 144 more starts. DFT relaxed 5 of the proposed structures.", "known_errors": ["Against 9 binding energies of H, O and small molecules on Ru, Rh and Ir, derived from measurements, the mean absolute error was 0.33 eV (29% of the mean size) in rev-vdW-DF2, 0.49 (43%) in r²SCAN+rVV10, 0.33 (29%) in optB88-vdW and 0.29 (25%) in RPBE. In rev-vdW-DF2, all of them were too strong. RPBE's error is mostly that of NH₃ and two alkanes, which it binds too weakly or not at all. In rev-vdW-DF2, 7 differences between them of over 0.2 eV (0.61 on average) were 25% off, and 100% had the right sign. So rev-vdW-DF2 missed our pass mark (0.2 eV and 25%, with differences under 50% off and 85% right in sign). Trends between faces are barely tested. No measured case had a halogen, a precursor or a large ligand, or was on Mo or a compound.", "A random 75 early fragments were searched again, about three times as hard and from another seed. In rev-vdW-DF2 that found a state over 0.1 eV lower (3% of a mean formation energy) in 6 of them, by at most 0.8 eV. The larger ones among them had had about 50 to 65 starts on PET-MAD, where later ones have 112."], "first_starts_that_became_something_else_on_PET-MAD": {"acac* + SiCH3*": 8, "cyclo[C(CH3)CHC(CH3)OSi(CH3)O]*": 5, "cyclo[C(CH3)(CHC(CH3)(O))OSi(CH3)]*": 2, "Si(CH3)(O)(OC(CH3)(CHCCH3))*": 1}, "formation_energy_eV": {"reaction": "6 CH4(g) + SiH4(g) + 2 H2O(g) → Si(CH3)(OC(CH3)(CHC(CH3)(O)))* + 11 H2(g)", "rev-vdW-DF2": 1.63, "r²SCAN+rVV10": 2.0, "optB88-vdW": 1.6, "RPBE": 4.86, "range": "3.26 eV, 129% of their mean size (0.40 eV without RPBE)", "signs": "agree"}, "in_rev-vdW-DF2": {"bonded": "Si to 4 Mo; O to 2 Mo (×2); C to 1 Mo (×2); C to 2 Mo", "bonds_to_the_slab_Å": {"Si5–Mo(s)": [2.46, 2.64, 2.7, 3.16], "O6–Mo(s)": [2.19, 2.23], "C7–Mo(s)": [2.24], "C12–Mo(s)": [2.44, 2.53], "C14–Mo(s)": [2.22], "O19–Mo(s)": [2.11, 2.19]}, "own_bonds_Å": {"C1–Si5": 1.88, "Si5–O6": 1.9, "O6–C7": 1.47, "C7–C8": 1.51, "C7–C12": 1.48, "C12–C14": 1.47, "C14–C15": 1.51, "C14–O19": 1.41}, "bader_charge_e": -1.61, "bader_charges_e": {"C1": -0.71, "Si5": 0.97, "O6": -1.24, "C7": 0.17, "C8": 0.03, "C12": -0.24, "C14": 0.3, "C15": 0.04, "O19": -1.08}, "work_function_eV": {"clean": 4.84, "with_it": 3.97}, "d_band_centre_of_the_bonded_atoms_when_clean_eV": -0.21, "largest_move_of_a_slab_atom_Å": 0.17, "wavenumbers_cm-1": "82 100 109 131 142 145 158 178 197 208 226 243 252 265 279 318 349 385 411 452 501 539 618 686 702 721 759 765 838 886 970 996 1009 1035 1100 1159 1199 1212 1344 1347 1348 1392 1397 1403 1418 1424 1428 2887 2899 2939 2943 2969 3009 3019 3021 3029 3031", "poses_and_their_eV_above_it_on_the_structures_mesh": [["Si to 3 Mo; O to 2 Mo; C to 2 Mo (×3); O to 3 Mo", -0.01], ["Si to 4 Mo; O to 2 Mo (×2); C to 1 Mo (×2); C to 2 Mo", 0.0], ["Si to 3 Mo; O to 1 Mo; C to 1 Mo (×2); C to 2 Mo; H to 1 Mo; O to 3 Mo", 0.02], ["Si to 4 Mo; C to 1 Mo (×2); C to 2 Mo; O to 2 Mo", 0.45]], "structure_Å": "C1 0.00 0.00 3.84; H2 -1.05 -0.16 4.11; H3 0.31 0.98 4.22; H4 0.61 -0.78 4.31; Si5 0.16 -0.09 1.97; O6 2.05 0.02 1.76; C7 3.33 0.65 2.09; C8 3.20 1.61 3.24; H9 2.43 2.37 3.03; H10 2.95 1.09 4.18; H11 4.15 2.14 3.38; C12 4.44 -0.33 2.14; H13 5.28 0.05 2.73; C14 4.44 -1.79 2.10; C15 5.19 -2.55 3.17; H16 6.17 -2.09 3.37; H17 4.60 -2.57 4.11; H18 5.36 -3.60 2.86; O19 3.26 -2.44 1.69; Mo(s) -0.33 -1.47 -0.02; Mo(s) -1.16 1.21 0.08; Mo(s) 2.32 -1.43 0.09; Mo(s) 1.49 1.21 0.01; Mo(s) 4.25 1.17 0.11; Mo(s) 5.29 -1.35 0.10; Mo(s) 3.39 -3.93 0.09"}, "run_times": ["a search for a fragment's poses with the learned potential PET-MAD (83 atoms): 494 s on 16 vCPUs (AMD EPYC).", "relaxations with a learned potential, and not DFT (83 atoms): 41 s on one shared H100.", "rev-vdW-DF2 relaxation of a slab, 6 runs (64 to 83 atoms): 29 to 189 s each on 16 vCPUs (AMD EPYC).", "rev-vdW-DF2 single point on a slab, with a search for lower electronic states, 4 runs (64 to 83 atoms): 20 to 1,194 s each on 16 vCPUs (AMD EPYC, Intel Xeon).", "r²SCAN+rVV10 single point on a slab, with a search for lower electronic states, 2 runs (64 to 83 atoms): 166 to 220 s each on 16 vCPUs (AMD EPYC).", "optB88-vdW single point on a slab, with a search for lower electronic states, 2 runs (64 to 83 atoms): 41 to 54 s each on 16 vCPUs (AMD EPYC).", "RPBE single point on a slab, with a search for lower electronic states, 2 runs (64 to 83 atoms): 45 to 47 s each on 16 vCPUs (AMD EPYC).", "rev-vdW-DF2 force constants of an adsorbate by finite differences in the DFT code, 4 runs (83 atoms): 607 to 1,800 s each on 16 vCPUs (AMD EPYC, Intel Xeon)."]}